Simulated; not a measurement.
{"formula": "TlAgCuBr3", "space_group": "P2_1/m", "property": "effective masses", "method": {"name": "r²SCAN+rVV10 without spin–orbit coupling or phonons, as the bare bands' conductivity masses, averaged over each edge's carriers at 300 K", "program": "The DFT code and BoltzTraP2 26.3.1", "known_error": "We have no test on bands as narrow as its holes', whose masses depend strongly on the functional, and whose real carriers often hop as small polarons, while in our tests the electrons' masses of 12 semiconductors were 8% off HSE06's."}, "notes": ["A carrier's mass is the harmonic mean over directions.", "The distance to the next band is the least at one k-point, among the states within 0.1 eV of the edge.", "Spin–orbit coupling on its heavy atoms can change the masses markedly.", "Values are capped at 50 mₑ. A heavier mass is only rough, and the interpolation's noise can make it far too light.", "Coordinates of k are in the reciprocal axes of the conventional cell.", "The remaining notes are on the crystal's structure and ground state.", "r²SCAN binds monovalent Cu in halides too weakly against divalent Cu and the metal, by 0.3 to 0.5 eV for each Cu atom in our tests against measurement. So it makes the real CuCl, CuBr and CuI unstable, and halides with less Cu too stable.", "r²SCAN+rVV10 puts Cu's and Ag's filled d levels too high, so such a compound's gap is typically 1 to 2 eV too narrow, and can close.", "With spin–orbit coupling a gap in r²SCAN+rVV10 is usually too narrow, so it needn't be nearer the real one than the gap without."], "structure": {"cell": {"a": 8.907, "b": 4.064, "c": 9.215, "beta": 104.71}, "sites": [["Tl", "2e", 0.1881, 0.25, 0.2283], ["Ag", "2e", 0.6439, 0.25, 0.1167], ["Cu", "2e", 0.0632, 0.25, 0.5805], ["Br", "2e", 0.1202, 0.25, 0.8584], ["Br", "2e", 0.5424, 0.25, 0.8065], ["Br", "2e", 0.7854, 0.25, 0.4649]], "relaxed_in": "r²SCAN+rVV10", "starting_structure": "a calculated one from the Alexandria database"}, "values": {"electron_mass_mₑ": 0.45, "electron_masses_by_direction_mₑ": {"along b": 0.36, "at 3° from [101]": 0.37, "at 5° from [10−1]": 0.91}, "electron_density_of_states_mass_mₑ": 0.48, "effective_density_of_conduction_states_at_300_K_per_cm3": 8.3e+18, "conduction_bottom_at": "zone-boundary point k = (0.5, 0, −0.5)", "distance_to_the_next_conduction_band_eV": 0.63, "hole_mass_mₑ": 5.4, "hole_masses_by_direction_mₑ": {"along b": 1.9, "at 7° from the normal to the ab plane": "over 50", "at 7° from a": "over 50"}, "hole_density_of_states_mass_mₑ": 8.9, "effective_density_of_valence_states_at_300_K_per_cm3": 6.6e+20, "valence_top_at": "zone-boundary point k = (0.5, 0, 0)", "distance_to_the_next_valence_band_eV": 0.12}, "ground_state": {"method": "r²SCAN+rVV10", "program": "dft", "energy_above_hull_meV_per_atom": 29, "magnetic_order": "none"}, "notes_on_the_results": {"notes": ["The valence band comes within 0.02 eV of its top at the zone-boundary point k = (0.5, 0, −0.5) too.", "Holes, whose edge lies at the zone-boundary point k = (0.5, 0, 0): 1.87 mₑ along b, 63 at 7° from the normal to the ab plane and over 260 at 7° from a, with a harmonic mean of 5.41. Their band comes within 0.02 eV of that edge at the zone-boundary point k = (0.5, 0, −0.5), where the gap counts as direct. Their density-of-states mass, with all bands and valleys, is 8.87 mₑ. At the edge's own wavevector, the next band lies 0.35 eV lower. Among the states within 0.1 eV of the edge, that vertical distance falls to about 0.12 eV."]}, "run_times": {"this_property": ["r²SCAN+rVV10 single point with band energies, 6 runs (12 atoms, 30 k-points): from 6 s (bands at 107 k-points) to 31 s (bands at 320 k-points) on 16 vCPUs, summing to 1.8 min.", "r²SCAN+rVV10 single point with band energies (12 atoms, 30 k-points, bands at 1 k-point): 15 s on 4 vCPUs (Intel Xeon).", "BoltzTraP2, band interpolation and Boltzmann transport (12 atoms, 6 bands, 579 irreducible k-points): 19 s on 4 vCPUs (Intel Xeon).", "Together these used 31 vCPU-minutes."]}}